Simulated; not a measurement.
{"formula": "SrZrO3", "space_group": "Pnma", "property": "formation and cohesive energy", "units": {"formation energy": "eV per atom", "cohesive energy": "eV per atom"}, "notes": ["The measured volume is a single paper's, mostly at room temperature, and other papers' can differ from it by 1 or 2%.", "These energies are for 0 K, without zero-point motion, and without spin–orbit coupling unless their method names it.", "The starting structure is a measured one from the Crystallography Open Database, with 20 atoms in the primitive cell.", "A method without structure_from relaxed the crystal itself. Its time sums all of its runs on this crystal, with any search of magnetic orders. A method with structure_from starts from that ground state, whose runs its time leaves out, and so does one with relaxed_again_from, which then relaxes the crystal by its own method. Runs on elements and free atoms, which many crystals share, are mostly left out too. Machines differ, so like runs' times can differ severalfold. K-points are counted before symmetry."], "calculated": {"the local density approximation": [{"method": "LDA", "program": "our DFT code", "notes": ["Its PAW files were made for PBE, and in tests two programs' LDA formation energies typically differed by 0.01 eV per atom, and by 0.02 in oxides."], "values": {"formation energy": -3.659}, "vCPU_hours": 0.084, "longest_run": "Our DFT code, LDA single point (20 atoms, 150 k-points): 12 s on 4 vCPUs (AMD EPYC)"}], "GGAs": [{"method": "BLYP", "program": "our DFT code", "values": {"formation energy": -3.45}, "vCPU_hours": 0.12, "longest_run": "Our DFT code, BLYP relaxation (20 atoms, 36 k-points, 6 steps): 21 s on 4 vCPUs (Intel Xeon)"}, {"method": "PBE", "program": "VASP 6.6.1", "values": {"formation energy": -3.291}}, {"method": "PBE", "program": "our DFT code", "values": {"formation energy": -3.287}, "vCPU_hours": 0.1, "longest_run": "Our DFT code, PBE single point (20 atoms, 150 k-points): 12 s on 4 vCPUs (AMD EPYC)"}, {"method": "PBEsol", "program": "our DFT code", "values": {"formation energy": -3.378}, "vCPU_hours": 0.12, "longest_run": "Our DFT code, PBEsol single point (20 atoms, 150 k-points): 24 s on 4 vCPUs (Intel Xeon)"}, {"method": "PBEsol", "program": "VASP 6.6.1", "values": {"formation energy": -3.386}}, {"method": "revPBE", "program": "our DFT code", "values": {"formation energy": -3.124}, "vCPU_hours": 0.1, "longest_run": "Our DFT code, revPBE single point (20 atoms, 36 k-points, spin-polarised): 26 s on 4 vCPUs (Intel Xeon)", "notes_on_the_results": {"notes": ["Its formation energy is from fcc Sr (space group Fm-3m, ferromagnetic in revPBE, unlike the real metal), hcp Zr (space group P6_3/mmc) and O₂ molecules."]}}, {"method": "RPBE", "program": "our DFT code", "values": {"formation energy": -3.107}, "vCPU_hours": 0.13, "longest_run": "Our DFT code, RPBE single point with band energies (20 atoms, 36 k-points, bands at 73 k-points): 19 s on 16 vCPUs (AMD EPYC)", "notes_on_the_results": {"notes": ["Its formation energy is from fcc Sr (space group Fm-3m, ferromagnetic in RPBE, unlike the real metal), hcp Zr (space group P6_3/mmc) and O₂ molecules."]}}], "GGAs with dispersion forces": [{"method": "BEEF-vdW", "program": "VASP 6.6.1", "values": {"formation energy": -3.349}}, {"method": "optB86b-vdW", "program": "VASP 6.6.1", "values": {"formation energy": -3.522}}, {"method": "optB88-vdW", "program": "VASP 6.6.1", "values": {"formation energy": -3.622}}, {"method": "PBE+D3", "program": "our DFT code", "values": {"formation energy": -3.38}, "vCPU_hours": 0.16, "longest_run": "Our DFT code, PBE+D3 single point (20 atoms, 36 k-points, spin-polarised): 27 s on 4 vCPUs (Intel Xeon)"}, {"method": "rev-vdW-DF2", "program": "VASP 6.6.1", "values": {"formation energy": -3.508}}, {"method": "revPBE+D3", "program": "our DFT code", "values": {"formation energy": -3.302}, "vCPU_hours": 0.13, "longest_run": "Our DFT code, revPBE+D3 single point (20 atoms, 36 k-points, spin-polarised): 27 s on 4 vCPUs (Intel Xeon)"}, {"method": "rVV10", "program": "VASP 6.6.1", "values": {"formation energy": -3.531}}, {"method": "vdW-DF-cx", "program": "VASP 6.6.1", "values": {"formation energy": -3.461}}, {"method": "vdW-DF2", "program": "VASP 6.6.1", "values": {"formation energy": -3.681}}, {"method": "vdW-DF3-opt2", "program": "VASP 6.6.1", "values": {"formation energy": -3.545}}], "meta-GGAs": [{"method": "LAK", "program": "VASP 6.6.1", "values": {"formation energy": -3.595}}, {"method": "MS2", "program": "VASP 6.6.1", "values": {"formation energy": -3.392}}, {"method": "revTPSS", "program": "VASP 6.6.1", "notes": ["In our tests this functional took one or more elements, which it isn't run on, to energies that seem too low by over 0.1 eV per atom. A compound could do the same."], "values": {"formation energy": -3.343}}, {"method": "r²SCAN", "program": "our DFT code", "notes": ["Its formation energy is from fcc Sr (space group Fm-3m, ferromagnetic in r²SCAN, unlike the real metal; the moments lower it by about 8 meV per atom), ω-Zr (space group P6/mmm, lower in r²SCAN than its usual form) and O₂ molecules."], "values": {"formation energy": -3.592, "cohesive energy": 6.79}, "vCPU_hours": 0.09, "H100_GPU_hours": 0.00091, "longest_run": "Our DFT code, r²SCAN single point (20 atoms, 36 k-points, spin-polarised): 18 s on 4 vCPUs (Intel Xeon 6975P-C)"}, {"method": "r²SCAN", "program": "VASP 6.6.1", "notes": ["Its formation energy is from fcc Sr (space group Fm-3m, ferromagnetic in r²SCAN, unlike the real metal; the moments lower it by about 8 meV per atom), ω-Zr (space group P6/mmm, lower in r²SCAN than its usual form) and O₂ molecules."], "values": {"formation energy": -3.603, "cohesive energy": 6.78}}, {"method": "r²SCAN", "program": "ABINIT 10.8.3", "notes": ["Its formation energy is from fcc Sr (space group Fm-3m, ferromagnetic in r²SCAN, unlike the real metal; the moments lower it by about 8 meV per atom), ω-Zr (space group P6/mmm, lower in r²SCAN than its usual form) and O₂ molecules.", "With this program's PAW files, the formation energies of some oxides, nitrides and fluorides lay 0.04 to 0.07 eV per atom from another program's in tests."], "values": {"formation energy": -3.599}}, {"method": "r²SCAN+D3", "program": "our DFT code", "values": {"formation energy": -3.64}, "vCPU_hours": 0.11, "longest_run": "Our DFT code, r²SCAN+D3 relaxation (20 atoms, 36 k-points, 5 steps): 23 s on 4 vCPUs (Intel Xeon)", "notes_on_the_results": {"notes": ["Its formation energy is from fcc Sr (space group Fm-3m, ferromagnetic in r²SCAN+D3, unlike the real metal; the moments lower it by about 8 meV per atom), ω-Zr (space group P6/mmm; r²SCAN+D3 puts this form 16 meV per atom lower than hcp Zr) and O₂ molecules."]}}, {"method": "r²SCAN+D4", "program": "our DFT code", "values": {"formation energy": -3.64}, "vCPU_hours": 0.14, "longest_run": "Our DFT code, r²SCAN+D4 single point (20 atoms, 36 k-points, spin-polarised): 31 s on 4 vCPUs (Intel Xeon)", "notes_on_the_results": {"notes": ["Its formation energy is from fcc Sr (space group Fm-3m, ferromagnetic in r²SCAN+D4, unlike the real metal; the moments lower it by about 8 meV per atom), ω-Zr (space group P6/mmm; r²SCAN+D4 puts this form 13 meV per atom lower than hcp Zr) and O₂ molecules."]}}, {"method": "r²SCAN+rVV10", "program": "our DFT code", "values": {"formation energy": -3.654, "cohesive energy": 6.95}, "vCPU_hours": 0.11, "longest_run": "Our DFT code, r²SCAN+rVV10 single point with band energies (20 atoms, 36 k-points, bands at 72 k-points): 25 s on 4 vCPUs (Intel Xeon 6975P-C)", "notes_on_the_results": {"notes": ["Its formation energy is from fcc Sr (space group Fm-3m, ferromagnetic in r²SCAN+rVV10, unlike the real metal; the moments lower it by about 8 meV per atom), ω-Zr (space group P6/mmm, lower in r²SCAN+rVV10 than its usual form) and O₂ molecules."]}}, {"method": "SCAN", "program": "VASP 6.6.1", "values": {"formation energy": -3.617}, "notes_on_the_results": {"notes": ["Its formation energy is from fcc Sr (space group Fm-3m, ferromagnetic in SCAN, unlike the real metal), ω-Zr (space group P6/mmm; SCAN puts this form 15 meV per atom lower than hcp Zr) and O₂ molecules."]}}], "hybrid functionals": [{"method": "B3LYP", "program": "our DFT code", "values": {"formation energy": -3.612}, "vCPU_hours": 0.53, "H100_GPU_hours": 0.00091, "longest_run": "Our DFT code, B3LYP relaxation (20 atoms, 18 k-points, 5 steps): 69 s on 16 vCPUs (Intel Xeon)"}, {"method": "HSE06", "program": "our DFT code", "values": {"formation energy": -3.419}, "vCPU_hours": 0.36, "H100_GPU_hours": 0.00091, "longest_run": "Our DFT code, HSE06 single point with band energies (20 atoms, 24 k-points, bands at 4 k-points): 29 s on 16 vCPUs (AMD EPYC)", "notes_on_the_results": {"notes": ["Its formation energy is from fcc Sr (space group Fm-3m, ferromagnetic in the lowest state that our search found in HSE06, unlike the real metal; the moments lower it by about 5 meV per atom), hcp Zr (space group P6_3/mmc) and O₂ molecules."]}}, {"method": "HSE06", "program": "VASP 6.6.1", "values": {"formation energy": -3.426}}, {"method": "HSE06+D3", "program": "our DFT code", "values": {"formation energy": -3.521}, "vCPU_hours": 0.51, "longest_run": "Our DFT code, HSE06+D3 relaxation (20 atoms, 18 k-points, 5 steps): 48 s on 16 vCPUs (AMD EPYC)", "notes_on_the_results": {"notes": ["Its formation energy is from fcc Sr (space group Fm-3m, ferromagnetic in the lowest state that our search found in HSE06+D3, unlike the real metal; the moments lower it by about 5 meV per atom), ω-Zr (space group P6/mmm; HSE06+D3 puts this form 19 meV per atom lower than hcp Zr) and O₂ molecules."]}}, {"method": "HSEsol", "program": "our DFT code", "values": {"formation energy": -3.511}, "vCPU_hours": 1.5, "H100_GPU_hours": 0.00091, "longest_run": "Our DFT code, HSEsol relaxation (20 atoms, 18 k-points, 6 steps): 4.3 min on 16 vCPUs (Intel Xeon)", "notes_on_the_results": {"notes": ["Its formation energy is from fcc Sr (space group Fm-3m, ferromagnetic in the lowest state that our search found in HSEsol, unlike the real metal), ω-Zr (space group P6/mmm; HSEsol puts this form 12 meV per atom lower than hcp Zr) and O₂ molecules."]}}, {"method": "PBE0", "program": "our DFT code", "values": {"formation energy": -3.442}, "vCPU_hours": 0.36, "H100_GPU_hours": 0.00091, "longest_run": "Our DFT code, PBE0 single point with band energies (20 atoms, 24 k-points, bands at 4 k-points): 26 s on 16 vCPUs (AMD EPYC)"}, {"method": "r²SCAN0", "program": "our DFT code", "values": {"formation energy": -3.643}, "vCPU_hours": 0.54, "H100_GPU_hours": 0.00091, "longest_run": "Our DFT code, r²SCAN0 relaxation (20 atoms, 18 k-points, 5 steps): 67 s on 16 vCPUs (Intel Xeon)", "notes_on_the_results": {"notes": ["Its formation energy is from fcc Sr (space group Fm-3m, ferromagnetic in the lowest state that our search found in r²SCAN0, unlike the real metal), ω-Zr (space group P6/mmm; r²SCAN0 puts this form 18 meV per atom lower than hcp Zr) and O₂ molecules."]}}, {"method": "r²SCANh", "program": "our DFT code", "values": {"formation energy": -3.613}, "vCPU_hours": 0.45, "H100_GPU_hours": 0.00091, "longest_run": "Our DFT code, r²SCANh relaxation (20 atoms, 18 k-points, 4 steps): 46 s on 16 vCPUs (AMD EPYC)", "notes_on_the_results": {"notes": ["Its formation energy is from fcc Sr (space group Fm-3m, ferromagnetic in the lowest state that our search found in r²SCANh, unlike the real metal; the moments lower it by about 15 meV per atom), ω-Zr (space group P6/mmm; r²SCANh puts this form 13 meV per atom lower than hcp Zr) and O₂ molecules."]}}]}, "without_a_value": [{"methods": ["AM05 in VASP"], "why": "It gave no result. The electrons did not reach self-consistency."}, {"methods": ["r²SCAN-L in VASP"], "why": "Our set-up doesn't run it."}, {"methods": ["OFR2 in VASP"], "why": "Our set-up doesn't run it."}]}